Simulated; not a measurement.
{"formula": "Sr2Pd7", "space_group": "R-3m", "property": "plasma frequency and Fermi velocity", "method": {"name": "r²SCAN", "program": "The DFT code and BoltzTraP2 26.3.1", "known_error": "In our tests on 28 metals, its plasma frequencies missed the measured ones by 13% in the median and were mostly too high, most of all in the magnets Fe and FeSn, at 1.7 and 2.6 times the measured."}, "notes": ["BoltzTraP2 interpolated the bands from 4288 irreducible k-points. The sums over the Fermi surface are at 300 K, without spin–orbit coupling. The plasma frequency is Drude's, unscreened. All electrons are taken to have one mean free path λ, which isn't calculated. Correlations that make electrons heavier are left out.", "These are the figures of the magnetic order that is given, and can change much with that order."], "caution": "The crystal's structure or ground state is in some doubt; see the notes after the results.", "values": {"plasma_frequency_eV": 2.97, "rms_fermi_velocity_1e5_m_per_s": 2.95, "resistivity_times_mean_free_path_1e-16_ohm_m2": 19.5, "lowest_plasma_frequency_eV": 2.83, "highest_plasma_frequency_eV": 3.04, "resistivity_times_mean_free_path_along_best_axis_1e-16_ohm_m2": 19.0, "resistivity_times_mean_free_path_along_worst_axis_1e-16_ohm_m2": 19.7, "spin_polarisation_of_current_percent": -7}, "structure": {"cell": {"a": 5.458, "c": 39.958}, "sites": [["Sr", "6c", 0, 0, 0.3523], ["Sr", "6c", 0, 0, 0.4493], ["Pd", "3a", 0, 0, 0], ["Pd", "6c", 0, 0, 0.1118], ["Pd", "6c", 0, 0, 0.222], ["Pd", "9d", 0.5, 0, 0.5], ["Pd", "18h", 0.1659, 0.8341, 0.7229]], "relaxed_in": "r²SCAN", "starting_structure": "a calculated one from the Alexandria database"}, "ground_state": {"method": "r²SCAN", "program": "dft", "energy_above_hull_meV_per_atom": 0, "magnetic_order": "ferromagnetic", "kind_of_order_is_decided_in_this_method": false}, "notes_on_the_results": {"notes": ["The plasma frequency is 3.04 eV in the ab plane and 2.83 along c, with a root mean square of 2.97.", "The resistivity times λ is 19.7 × 10⁻¹⁶ Ω m² in the ab plane and 19.0 along c, with a harmonic mean of 19.5.", "The mean plasma frequency is 2.03 eV for the majority spin and 2.17 eV for the minority spin, which add in squares. In these sums the two spins have 0.44 and 0.30 states per eV and atom, with root-mean-square velocities of 2.61 and 3.37 × 10⁵ m/s. With one relaxation time, the current's spin polarisation is 7%, in favour of the minority spin.", "The remaining notes are on the crystal's structure and ground state.", "The magnetic order is undecided, since the lowest states are too close to rank with confidence. DFT often gives a metal weak moments that the real one lacks, so this one's may not be real."]}, "run_times": {"this_property": ["r²SCAN single point with band energies, 36 runs (18 atoms, 338 k-points, spin-polarised): from 23 s (bands at 42 k-points) to 4.2 min (bands at 160 k-points) on 16 vCPUs, summing to 67 min.", "BoltzTraP2, band interpolation and Boltzmann transport, 5 runs (18 atoms, 26 bands): from 5 s (42 irreducible k-points) to 19 s (1,344 irreducible k-points) on 4 vCPUs (AMD EPYC), summing to 48 s.", "BoltzTraP2, band interpolation and Boltzmann transport (18 atoms, 26 bands, 4,288 irreducible k-points): 90 s on 32 vCPUs (AMD EPYC).", "Together these used 19 vCPU-hours."]}}